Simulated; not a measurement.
{"formula": "BeSiP2", "space_group": "I-42d", "property": "band gap under pressure", "method": {"name": "r²SCAN, from cells of slightly less and more volume with the shape and atoms relaxed, at 0 K", "program": "dft", "known_error": "In our tests of r²SCAN on nine mostly stiff crystals without moments, the gap's dE/d ln V was on average 1.0 eV from the measured one and its dE/dP 7 meV per GPa, though a soft crystal's error per GPa can be many times that."}, "notes": ["The remaining notes are on the crystal's structure and ground state.", "The gap in r²SCAN is typically 20 to 30% too narrow, by our tests."], "values": {"gap_slope_with_pressure_meV_per_GPa": -23.5, "gap_slope_with_log_volume_eV": 2.35, "least_direct_gap_slope_with_log_volume_eV": 2.35, "hydrostatic_bulk_modulus_GPa": 99.9}, "structure": {"cell": {"a": 5.116, "c": 10.201}, "sites": [["Be", "4a", 0, 0, 0], ["Si", "4b", 0, 0, 0.5], ["P", "8d", 0.2366, 0.25, 0.125]], "relaxed_in": "r²SCAN", "starting_structure": "a calculated one from the Alexandria database"}, "ground_state": {"method": "r²SCAN", "program": "dft", "energy_above_hull_meV_per_atom": 0, "band_gap_eV": 1.46, "magnetic_order": "none"}, "notes_on_the_results": {"notes": ["With 2% less and more volume (steps of 0.02 in ln V), and the shape and atoms relaxed, the pressure changes by +2.08 and −1.92 GPa, which is a bulk modulus of 99.9 GPa. Each 1% of volume changes a by 0.34% and c by 0.31%.", "The r²SCAN gap changes by −48 meV when squeezed and by +46 meV when stretched, so dE/d ln V is 2.35 eV and dE/dP is −23.5 meV per GPa.", "The gap stays direct, so the least direct gap has nearly the same slope."]}, "run_times": {"this_property": ["r²SCAN relaxation in a fixed cell, 5 runs (8 atoms, 288 k-points): from 5 s (1 step) to 28 s (3 steps) on 4 vCPUs, summing to 64 s.", "r²SCAN single point with band energies, 3 runs (8 atoms, 75 k-points, bands at 21 k-points): 3 to 6 s each on 4 vCPUs, summing to 15 s.", "Together these used 5.3 vCPU-minutes."]}}